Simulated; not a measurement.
{"film": "amorphous In–Ga–Zn oxide (In:Ga:Zn = 3:1:1)", "defect": "one added H", "method": "Plane-wave PAW DFT in VASP 6.6.1, with the potentials In_d, Ga_d_GW, Zn, O and H, at 450 eV, in a periodic amorphous cell of about 72 metal atoms, made self-consistent at the one k-point (¼, ¼, ¼). Each run begins with a rough one in PBEsol, which in a charged cell gives a BRMIX warning, as it starts from neutral atoms. Every run is a single point at a structure that r²SCAN relaxed in our DFT code, in a cell that a learned potential had quenched. A defect's structure is a minimum from a search about one site. It needn't be the lowest there, nor its charge the stable one. The cell has one defect for about 100 O, and a uniform background cancels any charge. Its O are matched to the perfect film's by the least movement, which also names any vacant site, and a distance from the defect is from the nearest of that site and its H. r²SCAN and LAK are meta-GGAs, and HSE06 is a screened hybrid. A shift is a core electron's binding energy, as XPS sees it, less its element's mean in the perfect cell. An initial-state shift has no hole, and is that of the depth of r²SCAN's 1s level, for the metals too. A shift with the hole comes from the cost in total energy of taking an electron from one atom's O 1s, In 3d, Ga 2p or Zn 2p shell and out of the cell, while the valence electrons relax, without spin, and the atoms and the other core electrons are held. That cost less the 1s level's depth is set against its mean over eight O, or two atoms of that metal, drawn at random from the perfect cell, and the difference is added to the initial-state shift. A defect's cell is aligned with the perfect one on the levels of the half of the atoms that lie furthest from the defect. The atoms described are any hydroxyl's O, the nearest metal to any H on metal and, where electrons are trapped, the nearby metal or pair of metals whose spheres gain most s electrons in r²SCAN. Beside an H, those must also match the metals that hold the electrons in our DFT code. If that leaves no O or no metal, the most changed one is added, which is that within 4 Å whose 1s level the defect moves most, up or down. In, Ga and Zn count as bonded to O within 2.65, 2.35 and 2.5 Å, and to H within 2.45, 2.2 and 2.25, and H to O within 1.3.", "film's_making": "The film is modelled by 8 cubic, periodic and stoichiometric cells of 168 atoms, with no surface and no hydrogen of their own. A learned potential cooled each from a melt, at 10 K/ps from 1,900 to 700 K, at no pressure. r²SCAN relaxed the cells to zero pressure, though a cube keeps a shear stress of about 1 GPa, and aged them: it put a vacancy (neutral, and +2) or a proton at each O, or a hydride beside each metal atom, relaxed, undid that and relaxed again, and kept any form that was over 0.04 eV lower with no O–O or metal–metal bond. A wider search can still find lower ones. A sputtered or ALD film isn't made so, and its structure may differ.", "known_errors": "An initial-state shift can have the wrong sign beside a defect: in our first 450 or so defects, r²SCAN's hole added 0.4 to 1.0 eV at a hydroxyl, and took 0.3 to 1.0 eV from a metal with trapped electrons, 0.2 ± 0.1 from a hydride's metal and 0.1 ± 0.2 from an O beside a vacancy. Beside a charged defect that was alone, with no free carriers, the shifts would be roughly 0.2 eV higher for each positive charge and lower for each negative one, which can be 100% of them, and that isn't added. The few drawn atoms leave the zero of the shifts with a hole unsure by about 0.04 eV, or 8% of a shift of 0.5 eV. In five defects' cells, a cutoff of 600 eV or four k-points moved r²SCAN's shifts by at most 0.01 eV, or 2% of their mean size. Between gases, such shifts were within about 5% of those of PySCF with all electrons, though each metal had only two or three gases. No larger cell was tried, and no second code has repeated a film.", "lab_check": "Against hydroxyls' measured O 1s shifts in eight crystalline hydroxides and oxyhydroxides, r²SCAN's were 14% (0.16 eV) off on average, mostly too small, which passes our bar of 25%. LAK's and HSE06's were 12% off. In amorphous InGaZnO₄, ZnGa₂O₄ and ZnAl₂O₄, seven separations of O 1s from a metal's line, less the same in that metal's own oxide, were 92% (0.23 eV) off in r²SCAN, which misses that bar, though the sources themselves scatter by 0.1 to 0.3 eV. The shifts of metal–metal bonds in GaSe and InSe had the right sign and were 33% too small, but are too few for a test. No shift at a vacancy or a hydride was checked.", "series": "XPS shifts: added H atoms in amorphous In–Ga–Zn oxide (In:Ga:Zn = 3:1:1)", "cell": {"name": "cell 2, site 106", "atoms_with_no_defect": "In42 Ga14 Zn14 O98", "side_Å": 12.91, "film's_density_g/cm³": 6.27}, "charge": "+1", "hydrogen_is": "a hydroxyl", "atoms_within_4_Å_of_the_defect_or_described_below,_by_their_numbers_in_this_cell,_xyz_in_Å": "H 168: 0.00 0.00 0.00; O 106: 0.69 -0.30 -0.62; O 94: -2.09 -0.16 -0.58; O 71: 0.02 -1.30 1.86; In 13: -0.79 -1.30 -1.88; O 98: 0.18 2.43 -0.02; In 29: 1.91 -1.34 0.78; In 33: 0.98 1.63 -1.75; O 154: -0.92 0.69 -2.61; O 111: 2.23 0.80 1.65; In 17: -1.70 2.40 0.91; Ga 53: 1.33 2.36 1.45; Zn 63: -0.79 -2.88 0.96; O 146: -2.38 0.78 1.93; In 37: -0.89 0.14 3.22; Ga 44: -3.23 -1.11 0.53; O 120: -0.99 -3.24 -0.92; Ga 42: -2.78 1.11 -1.92; O 155: 0.02 2.29 2.78; O 163: 3.11 2.01 -0.79; O 165: 0.72 -1.84 -3.25; O 99: 3.72 -0.85 -0.17; O 102: -2.50 2.79 -1.03; O 164: 2.29 -3.16 -0.31; O 83: 2.27 0.87 -3.12; O 107: -2.64 -2.59 1.48", "atoms": [{"line": "O 1s of atom 106", "is": "a hydroxyl's O", "neighbours_(and_how_many_O_each_metal_has)": "In at 2.13 Å (6 O), In at 2.18 Å (6 O), In at 2.25 Å (6 O); H at 0.975 Å", "from_the_defect_Å": 0.98, "in_the_perfect_film": "In at 2.03 Å (6 O), In at 2.06 Å (6 O), In at 2.09 Å (6 O)", "moved_from_there_Å": 0.37, "initial-state_shift_in_r²SCAN_eV": 1.19, "of_which_the_change_from_the_perfect_film_eV": 2.02, "shift_with_the_hole_eV": {"r²SCAN": 2.04, "LAK": 2.19, "HSE06": 2.05}}, {"line": "In 3d of atom 29", "is": "the most changed metal within 4 Å", "neighbours": "O at 2.11, 2.13, 2.16, 2.16, 2.17 and 2.33 Å; nearest metal Zn at 3.11 Å", "from_the_defect_Å": 2.46, "in_the_perfect_film": "O at 2.03, 2.15, 2.18, 2.21, 2.22 and 2.29 Å; nearest metal Zn at 3.10 Å", "moved_from_there_Å": 0.12, "initial-state_shift_in_r²SCAN_eV": 0.01, "of_which_the_change_from_the_perfect_film_eV": 0.44, "shift_with_the_hole_eV": {"r²SCAN": 0.06, "LAK": 0.08, "HSE06": 0.03}}], "other_atoms_within_4_Å": {"columns": "the atom (and its neighbours), its distance from the defect in Å, its initial-state shift in r²SCAN, and the change in that from the perfect film, in eV", "rows": ["O 94 (InGa2) 2.18 -0.06 0.12", "O 71 (In2Zn2) 2.27 -0.14 0.12", "In 13 (6 O) 2.42 -0.12 0.29", "O 98 (In2Ga, was In2GaZn) 2.44 0.42 0.01", "In 33 (6 O) 2.58 -0.04 0.38", "O 154 (In3Ga) 2.85 -0.08 0.12", "O 111 (In3Ga) 2.88 0.50 0.09", "In 17 (5 O) 3.07 0.45 0.01", "Ga 53 (4 O) 3.08 0.15 0.04", "Zn 63 (4 O) 3.13 0.30 0.03", "O 146 (In2Zn) 3.16 0.08 0.04", "In 37 (6 O) 3.34 -0.14 0.08", "Ga 44 (4 O) 3.45 -0.18 0.04", "O 120 (In3Zn) 3.51 0.49 0.03", "Ga 42 (5 O) 3.55 0.11 0.09", "O 155 (In2Ga2) 3.61 0.42 0.06", "O 163 (In3Zn) 3.79 -0.18 0.14", "O 165 (In2Ga) 3.80 0.28 0.23", "O 99 (In4) 3.82 -0.02 0.20", "O 102 (In2GaZn) 3.89 0.67 0.03", "O 164 (In4) 3.91 0.03 0.11", "O 83 (In3) 3.95 -0.50 0.17", "O 107 (Ga2Zn) 3.98 0.34 0.02"]}, "initial-state_shifts_in_r²SCAN_of_the_cell's_97_O_other_than_a_hydroxyl's": {"mean_change_from_the_perfect_film_of_the_15_within_4_Å_eV": 0.1, "greatest_eV": {"here": 0.86, "at_the_same_sites_in_the_perfect_film": 0.88}, "number_over_+0.8_eV": {"here": 1, "at_the_same_sites_in_the_perfect_film": 1}}, "rough_addition_to_the_shifts_beside_the_defect_if_it_were_alone,_with_no_background_or_free_carriers,_as_a_point_charge_in_the_film's_calculated_static_permittivity_eV": 0.19, "mean_seconds_for_one_hole_on_16_vCPUs,_with_the_last_two_starting_from_r²SCAN's_orbitals": {"the start in PBEsol": 301, "r²SCAN": 554, "LAK": 790, "HSE06": 3156}, "run_times": ["r²SCAN ground state, with core levels and field gradients, in VASP, 2 runs (168 to 169 atoms): 664 to 716 s each on 16 vCPUs (AMD EPYC, Intel Xeon).", "single points with a core hole in r²SCAN, then LAK, then HSE06, in VASP, 2 runs (169 atoms): 4,539 to 5,068 s each on 16 vCPUs (AMD EPYC).", "LAK ground state, with core levels and field gradients, in VASP (169 atoms): 868 s on 16 vCPUs (Intel Xeon).", "HSE06 ground state, with core levels and field gradients, in VASP (169 atoms): 3,928 s on 16 vCPUs (AMD EPYC)."]}